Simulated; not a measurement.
{"formula": "CaSnO3", "space_group": "Pnma", "property": "point defect", "of": {"defect": "O vacancy", "site": ["O", "8d", 0.2013, 0.5543, 0.6979]}, "method": {"name": "r²SCAN supercell at one k-point, searched from several starting structures in PBEsol, corrected for its size, and set against HSE06's band edges", "program": "VASP 6.6.1, with our DFT code for the band edges and the permittivity, and pydefect 0.10.1 for the correction", "known_error": "Seven anion vacancies' levels were 0.6 eV from measured ones on average; formation energies were 0.5 eV off for Schottky and Frenkel pairs, nearly all in halides, and a like calculation of neutral oxygen vacancies was 0.8 eV off."}, "notes": ["Charges from +2 to −2 were calculated, in a supercell of 80 atoms whose images lie 11.0 Å apart. There, at one mean-value k-point, away from Γ, VASP relaxed twelve defect structures with PBEsol, and then, with r²SCAN, the best at each charge that the defect held. A relaxation stops, often at its first step in the second functional, once it is predicted to gain under 4 meV more in the first or 8 meV in the second, and that gain is counted. One that runs out of steps may have up to 50 meV left. The size correction (after Kumagai and Oba) uses a static permittivity of 14 to 21 by axis. Of two sites it is on the one that is lowest at a charge of +2, by 0.02 eV in PBEsol. Its other charges were started only there, and on another site its levels may differ.", "The remaining notes are on the crystal's structure and ground state.", "The gap in r²SCAN is typically 20 to 30% too narrow, by our tests."], "caution": "Some of these results are doubtful; see the notes after them.", "structure": {"cell": {"a": 5.684, "b": 7.894, "c": 5.513}, "sites": [["Ca", "4c", 0.0533, 0.25, 0.4859], ["Sn", "4a", 0, 0, 0], ["O", "4c", 0.4614, 0.25, 0.6036], ["O", "8d", 0.2013, 0.5543, 0.6979]], "relaxed_in": "r²SCAN", "starting_structure": "a measured one from the Crystallography Open Database"}, "values": {"host_band_gap_eV": 4.19, "stable_charges": [2, 1, 0], "transition_levels": [{"charges": "+2/+1", "above_valence_band_eV": 2.86, "below_conduction_band_eV": 1.32}, {"charges": "+1/0", "above_valence_band_eV": 2.99, "below_conduction_band_eV": 1.2}], "formation_energy_with_fermi_level_at_valence_band_top_eV": {"+2": -3.95, "+1": -1.08, "0": 1.9, "-1": 6.4, "-2": 11.03}, "formation_energy_with_fermi_level_in_mid_gap_eV": 0.24, "growth_for_these_energies": {"favours_the_defect": "most", "chemical_potentials_from_elements_at_0_K_eV": {"O": -2.94}, "in_equilibrium_with": ["elemental Sn", "solid Ca₂SnO₄ from the Materials Project"]}, "opposite_growth": {"chemical_potentials_from_elements_at_0_K_eV": {"O": -1.1}, "in_equilibrium_with": ["O₂ gas at 1000 K and 1 bar"], "adds_to_formation_energy_eV": 1.84}, "unpaired_electrons": {"+2": 0, "+1": 1, "0": 0}, "capture_of_a_carrier": {"charge_before": 1, "captures": "hole", "zero_phonon_line_eV": 2.86, "relaxation_energy_eV": 1.07, "mean_phonon_energy_meV": 47, "huang_rhys_factor": 22.6, "classical_barrier_to_nonradiative_capture_eV": 0.75, "emission_peak_if_radiative_eV": 1.79, "emission_width_at_300_K_eV": 0.62}}, "ground_state": {"method": "r²SCAN", "program": "our DFT code", "energy_above_hull_meV_per_atom": 0, "magnetic_order": "none"}, "notes_on_the_results": {"notes": ["Aligned by the mean electrostatic potential, HSE06's valence-band top lies 0.80 eV below r²SCAN's, and its conduction-band bottom 0.11 eV above r²SCAN's, whose gap is 3.27 eV with the supercell's settings. These values leave out spin–orbit coupling, which hardly changes the ground state's gap. Unless it is said below, a deep level stays put while those edges move, so its depth changes by that edge's shift.", "No negative state was found to be stable in the gap (though the crossing (0/−1) lies only 0.31 eV inside the conduction band).", "At a charge of +2, its 2 nearest Sn (at first 2.06 Å away) move about 0.2 Å outwards, and its nearest Ca (at first 2.35 Å away) moves about 0.15 Å outwards. At a charge of +1, with one unpaired electron and 63% of the atoms' spin on two Sn and five O, its 2 nearest Sn (at first 2.06 Å away) move about 0.05 Å outwards, and its nearest Ca (at first 2.35 Å away) moves about 0.1 Å outwards. At a charge of 0, its 2 nearest Sn (at first 2.06 Å away) move about 0.15 Å inwards, and its nearest Ca (at first 2.35 Å away) moves about 0.1 Å outwards.", "At a charge of +1 the defect can capture a hole from the valence-band top, which frees 2.86 eV. The atoms then move, by 3.1 amu^½ Å in mass-weighted distance, and give 1.07 eV to phonons, so the emission peaks at 1.79 eV. Of that relaxation, 0.33 eV is the correction for the cell's size, mostly for the ions' polarisation beyond it. The motion and its forces are only those within the cell. By the forces that set off that motion, the phonons' mean energy is 47 meV, and so the Huang–Rhys factor is 23. That makes the band 0.53 eV wide at half its height in the cold, and 0.62 eV at 300 K. The two states' parabolas cross 0.75 eV up, which is the classical barrier to capture without light. Any error in HSE06's gap passes into these energies. Stiff modes rule the phonons' mean energy, so the Huang–Rhys factor is a lower bound. The hole is taken from its band's edge, though by this method it first traps itself in this crystal, by 0.58 eV, which would lower the zero-phonon line by as much. In our tests in GaN, this method's emission peaks were 0.15 to 0.9 eV too low.", "O₂ is taken as no richer than at 1000 K and 1 bar, and all else is at 0 K. With the Fermi level less than 1.97 eV above the valence-band top its energy is below zero, so it would form until it had pushed the Fermi level back.", "The charge +1 is stable by only 0.06 eV, which is within this method's error, so it may not be stable at all. HSE06 often makes so wide a gap too narrow, by a few tenths of an eV or, in the widest, by over 2 eV, so levels may lie further from one edge or both than is given, and one just inside the true gap may be missed. The edges' error also passes into the formation energies of charged states, and of those with a shallow or localised carrier."]}, "run_times": {"this_property": ["Our DFT code, r²SCAN single point (20 atoms, 36 k-points): 11 s on 4 vCPUs (AMD EPYC).", "Our DFT code, HSE06 single point with band energies (20 atoms, 24 k-points, bands at 3 k-points): 56 s on 16 vCPUs (AMD EPYC).", "Our DFT code, r²SCAN single point with band energies (20 atoms, 90 k-points, bands at 4 k-points): 15 s on 4 vCPUs (AMD EPYC).", "Our DFT code, r²SCAN DFPT Γ-point phonons, permittivity and Born charges with their ground state (20 atoms, 36 k-points, further k-points of its own for the field's response): 36 s on 16 vCPUs (AMD EPYC).", "pydefect, finite-size charge corrections, 16 runs: 2 to 4 s each on 4 vCPUs, summing to 39 s.", "Its runs, timed or not, include those on the perfect crystal, and any on an element, but not those behind its hull of competing phases."]}}